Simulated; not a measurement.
{"material": "amorphous SiO₂/largely crystalline HfO₂ with an oxide layer of 75% Yb and 25% Mg", "family": "dipole layers between amorphous silica and largely crystalline hafnia", "design": {"dopant": "Mg", "codopant": "Yb", "share": 75}, "added_cations_1e14_per_cm2": {"Mg": 1.81, "Yb": 5.44}, "method": "Learned potentials made this structure. NEP89 quenched the two films, and PET-MAD relaxed them, and then, with every mass set to 25 u, melted the middle of the stack at 5000 K, held it at 3200 K for 4.5 ps, cooled it to 1400 K in 9 ps and then to 100 K, and relaxed it. r²SCAN in VASP at 420 eV (PAW, Γ point, dipole correction) then relaxed it for up to 12 steps, towards 0.12 eV/Å. Atoms tagged 0 stayed where the potentials put them, and those tagged 2 moved as one body. A threshold shift is the vacuum step of a blank, which is the same stack with a layer of HfO₂, less this stack's. The learned potential is poor for open 4f shells, so it melted Lu in place of Yb, and only the DFT relaxation tells the two apart. There Yb is trivalent, with its 4f electrons held in the core, so their levels are left out of the gap. Our DFT code has no PAW file of Eu, Gd or Yb with 4f in the core, so VASP calculated these cells. The undoped ones are our DFT code's.", "check_against_measurements": "This method missed its check: for six elements, differences between mean shifts were 0.32 V off, where 0.25 was allowed and predicting no change gives 0.44. That supports a large change's direction, and not its size. The other quantities are unchecked. No measured shift was compared for Yb.", "limits": "There is no silicon channel, gate metal or fixed charge, and the layer was put at the interface by hand. The potentials have no explicit long-range electrostatics. PET-MAD's energies favour large dipoles more than r²SCAN's do, so it probably exaggerates differences between layers. The slab's free faces can set its gap. The melt's height is fixed by an assumed volume for each oxide, which the added thickness mostly repeats.", "note": "This is one small glass. Its step scatters from glass to glass by 0.6 to 1.2 V, depending on the layer, so only the mean of many is a prediction. A state's shares are of its weight inside VASP's PAW spheres, and another division would give other shares.", "zero_of_the_shifts": "The blank only adds HfO₂ to HfO₂, which should shift nothing, yet its vacuum step lies 0.26 ± 0.05 V from that of the stack with no layer, for an unknown cause. So the zero of these shifts is unsure by about that much, and those from the blank were mostly more negative than the measured ones.", "threshold_shift_of_all_cells_V": {"mean": -0.277, "standard_error": 0.067, "cells": 126, "mean_from_the_stack_with_no_layer": -0.003}, "r2SCAN": {"vacuum_step_hafnia_less_silica_eV": -1.64, "slab_gap_eV": 4.484, "highest_filled_state_shares": {"Si": 0.0, "O": 0.94, "Hf": 0.06, "Mg": 0.0, "Yb": 0.0}, "lowest_empty_state_shares": {"Si": 0.0, "O": 0.14, "Hf": 0.84, "Mg": 0.0, "Yb": 0.01}, "threshold_shift_V": -0.155, "largest_force_left_eV_per_angstrom": 0.105, "dopants": {"Mg": {"effective_coordination_number": 3.61, "oxygen_bond_angstrom": 1.969, "share_of_its_oxygens_on_Si": 0.62, "share_of_its_oxygens_on_Hf": 0.5}, "Yb": {"effective_coordination_number": 5.1, "oxygen_bond_angstrom": 2.183, "share_of_its_oxygens_on_Si": 0.46, "share_of_its_oxygens_on_Hf": 0.79}}, "Si_O_Si_bridges": 39, "oxygens_on_one_Si": 18, "O_O_bonds": 0}, "structure_from_the_learned_potentials": {"cell_angstrom": [10.5, 10.5, 29.0], "elements": "Si O O Si O O Si O O O O O O O O O O O Si Si O Si O O O O Si Si O O Si O O Si Si O Si O Si Si O O O O Si Si O O O O O O O Si Si O O O Si Si Si O O Si O O O Si O O O Si O O O O Hf O O O O Hf O O O O Hf O O O O O O Hf O Hf O O Hf O O O O Hf Hf Hf Hf Hf O Hf Hf Hf Hf O Hf Hf Hf O Hf O O O O Hf O Hf O O O O O O O O O O Hf O O Hf O Hf O O Mg Mg O O O O Yb O Yb O Yb O Yb O O O O Yb Yb", "tags": "0010011010001101100100001001101110110010011110000110110111001001011101011112112111121122221212222122122211212111212211221112211122121222112221121111111111111111111", "positions_angstrom": [[9.808, 4.388, 6.211], [6.827, 3.411, 8.005], [7.063, 8.948, 12.142], [0.954, 9.727, 6.658], [6.502, 7.398, 5.662], [5.097, 6.681, 9.969], [2.944, 4.49, 9.418], [2.878, 5.903, 8.567], [8.443, 7.84, 9.968], [0.759, 0.532, 5.673], [5.803, 4.938, 6.214], [9.678, 7.114, 7.666], [1.555, 4.719, 13.058], [4.022, 7.924, 12.196], [9.866, 4.404, 7.826], [3.16, 8.306, 9.617], [7.598, 1.361, 11.423], [4.779, 7.23, 7.5], [6.358, 0.833, 6.646], [4.198, 1.398, 16.51], [8.28, 4.0, 5.817], [10.03, 7.358, 6.103], [0.396, 3.266, 5.718], [7.738, 0.859, 7.545], [6.314, 4.366, 10.405], [0.888, 8.255, 5.977], [6.811, 3.658, 6.408], [7.993, 7.813, 11.521], [9.941, 1.554, 12.362], [4.859, 0.7, 7.362], [10.393, 4.132, 9.336], [2.395, 9.895, 11.476], [5.177, 1.602, 15.235], [3.263, 0.778, 7.797], [5.786, 3.382, 9.235], [3.253, 4.889, 10.937], [3.914, 7.117, 8.843], [10.159, 9.804, 7.68], [6.01, 1.488, 11.457], [6.037, 6.415, 6.858], [4.265, 3.652, 8.824], [7.51, 0.748, 14.038], [5.687, 1.956, 9.963], [1.504, 3.739, 9.273], [5.806, 5.746, 11.066], [0.844, 1.93, 6.523], [7.196, 6.24, 8.016], [6.655, 10.052, 5.665], [10.175, 5.834, 5.536], [2.763, 2.0, 11.727], [10.188, 5.443, 10.219], [2.39, 1.992, 7.086], [9.222, 7.741, 12.581], [3.269, 0.704, 11.024], [7.415, 8.677, 6.06], [1.752, 7.21, 11.722], [9.571, 2.964, 10.181], [3.248, 0.805, 9.408], [9.21, 0.554, 8.192], [8.287, 7.394, 8.434], [9.13, 1.594, 10.957], [6.299, 2.237, 5.802], [8.869, 8.301, 5.415], [2.784, 8.361, 11.221], [10.222, 1.77, 7.723], [7.265, 6.327, 11.617], [9.679, 3.42, 16.101], [6.404, 1.912, 14.246], [7.6, 8.695, 7.702], [9.261, 0.444, 9.804], [2.43, 9.941, 7.326], [8.786, 6.506, 15.929], [0.706, 3.09, 18.397], [10.277, 6.157, 15.392], [2.94, 6.592, 14.556], [6.258, 9.06, 23.574], [2.594, 4.161, 18.23], [2.746, 5.438, 19.949], [2.76, 9.063, 23.575], [8.674, 8.139, 16.127], [3.926, 5.724, 17.706], [2.676, 9.624, 17.679], [5.781, 2.409, 12.801], [4.505, 6.658, 21.571], [6.093, 7.815, 18.664], [4.906, 0.3, 17.576], [4.503, 2.66, 23.147], [9.756, 6.622, 23.532], [1.007, 9.382, 21.762], [2.757, 3.808, 23.585], [2.824, 0.172, 19.645], [6.254, 1.367, 23.518], [0.761, 2.428, 14.364], [2.757, 10.497, 22.042], [0.999, 1.412, 21.562], [6.259, 10.498, 22.045], [4.503, 1.407, 21.562], [0.842, 0.164, 17.935], [9.758, 0.002, 22.048], [9.758, 9.065, 23.58], [2.685, 7.964, 19.165], [4.508, 9.38, 21.756], [8.007, 1.411, 21.566], [4.508, 7.914, 23.152], [1.162, 1.447, 19.481], [8.028, 1.003, 19.36], [1.004, 2.66, 23.152], [3.205, 5.955, 12.701], [6.252, 3.809, 23.575], [0.949, 6.931, 19.466], [9.896, 9.431, 17.243], [9.531, 4.127, 18.054], [8.009, 7.914, 23.153], [8.208, 2.826, 18.661], [6.255, 5.248, 22.051], [2.755, 5.249, 22.058], [4.542, 6.676, 19.377], [7.598, 6.223, 14.892], [1.007, 7.916, 23.157], [9.755, 1.369, 23.523], [4.065, 2.706, 17.479], [6.152, 5.524, 19.929], [9.61, 0.078, 15.426], [9.757, 5.252, 22.058], [8.01, 6.66, 21.57], [2.571, 6.735, 16.449], [1.12, 5.745, 17.909], [9.833, 0.471, 19.983], [8.008, 4.134, 21.765], [8.011, 9.383, 21.76], [3.934, 8.288, 16.78], [2.757, 6.621, 23.528], [2.21, 4.499, 16.141], [2.753, 1.367, 23.513], [1.006, 4.135, 21.77], [6.26, 6.618, 23.523], [0.673, 4.364, 14.934], [8.067, 10.206, 17.824], [4.502, 4.131, 21.76], [8.005, 2.662, 23.152], [9.754, 3.811, 23.584], [9.372, 1.884, 14.609], [9.73, 5.397, 19.832], [1.003, 6.663, 21.574], [5.326, 9.111, 13.005], [1.184, 2.646, 12.483], [4.863, 0.285, 11.638], [2.762, 2.754, 19.713], [8.488, 5.813, 17.398], [6.255, 0.399, 19.966], [10.454, 5.997, 12.138], [9.852, 8.064, 18.893], [7.391, 4.812, 13.468], [2.841, 0.61, 16.246], [6.026, 9.066, 16.919], [9.43, 4.463, 13.275], [7.908, 6.785, 19.36], [7.412, 3.08, 14.724], [5.216, 5.451, 12.57], [1.276, 8.376, 16.81], [6.167, 9.022, 14.808], [4.492, 1.551, 19.422], [8.16, 9.186, 14.181]]}, "structure_after_r2SCAN": {"cell_angstrom": [10.5, 10.5, 29.0], "elements": "Si O O Si O O Si O O O O O O O O O O O Si Si O Si O O O O Si Si O O Si O O Si Si O Si O Si Si O O O O Si Si O O O O O O O Si Si O O O Si Si Si O O Si O O O Si O O O Si O O O O Hf O O O O Hf O O O O Hf O O O O O O Hf O Hf O O Hf O O O O Hf Hf Hf Hf Hf O Hf Hf Hf Hf O Hf Hf Hf O Hf O O O O Hf O Hf O O O O O O O O O O Hf O O Hf O Hf O O Mg Mg O O O O Yb O Yb O Yb O Yb O O O O Yb Yb", "tags": "0010011010001101100100001001101110110010011110000110110111001001011101011112112111121122221212222122122211212111212211221112211122121222112221121111111111111111111", "positions_angstrom": [[9.808, 4.388, 6.211], [6.827, 3.411, 8.005], [7.001, 9.033, 12.049], [0.954, 9.727, 6.658], [6.502, 7.398, 5.662], [5.093, 6.718, 9.962], [2.947, 4.492, 9.414], [2.878, 5.903, 8.567], [8.449, 7.856, 9.956], [0.759, 0.532, 5.673], [5.803, 4.938, 6.214], [9.678, 7.114, 7.666], [1.504, 4.797, 12.971], [3.988, 7.958, 12.13], [9.866, 4.404, 7.826], [3.139, 8.324, 9.571], [7.587, 1.365, 11.386], [4.779, 7.23, 7.5], [6.358, 0.833, 6.646], [4.063, 1.582, 16.348], [8.28, 4.0, 5.817], [10.03, 7.358, 6.103], [0.396, 3.266, 5.718], [7.738, 0.859, 7.545], [6.292, 4.393, 10.406], [0.888, 8.255, 5.977], [6.811, 3.658, 6.408], [7.944, 7.88, 11.485], [9.913, 1.603, 12.348], [4.859, 0.7, 7.362], [10.391, 4.147, 9.332], [2.362, 9.934, 11.448], [5.075, 1.716, 15.095], [3.263, 0.778, 7.797], [5.788, 3.399, 9.23], [3.286, 4.913, 10.923], [3.914, 7.117, 8.843], [10.159, 9.804, 7.68], [6.003, 1.521, 11.419], [6.037, 6.415, 6.858], [4.265, 3.652, 8.824], [7.464, 0.897, 13.978], [5.699, 1.958, 9.92], [1.501, 3.746, 9.288], [5.771, 5.773, 11.06], [0.844, 1.93, 6.523], [7.196, 6.24, 8.016], [6.655, 10.052, 5.665], [10.175, 5.834, 5.536], [2.743, 2.046, 11.701], [10.174, 5.459, 10.21], [2.39, 1.992, 7.086], [9.178, 7.865, 12.54], [3.249, 0.741, 11.016], [7.415, 8.677, 6.06], [1.71, 7.247, 11.649], [9.557, 2.975, 10.149], [3.254, 0.82, 9.404], [9.21, 0.554, 8.192], [8.287, 7.394, 8.434], [9.117, 1.616, 10.932], [6.299, 2.237, 5.802], [8.869, 8.301, 5.415], [2.746, 8.402, 11.162], [10.222, 1.77, 7.723], [7.23, 6.388, 11.599], [9.614, 3.605, 16.0], [6.345, 2.039, 14.177], [7.6, 8.695, 7.702], [9.274, 0.444, 9.806], [2.43, 9.941, 7.326], [8.783, 6.695, 15.77], [0.614, 3.34, 18.283], [10.266, 6.306, 15.226], [2.838, 6.725, 14.448], [6.164, 9.317, 23.378], [2.509, 4.382, 18.082], [2.655, 5.676, 19.78], [2.666, 9.32, 23.379], [8.709, 8.324, 15.953], [3.844, 5.936, 17.56], [2.564, 9.832, 17.53], [5.782, 2.523, 12.706], [4.41, 6.914, 21.375], [6.008, 8.031, 18.491], [4.757, 0.491, 17.433], [4.409, 2.916, 22.951], [9.662, 6.878, 23.336], [0.912, 9.639, 21.566], [2.662, 4.065, 23.389], [2.718, 0.399, 19.485], [6.16, 1.624, 23.322], [0.711, 2.554, 14.319], [2.663, 10.754, 21.846], [0.905, 1.668, 21.366], [6.164, 10.755, 21.849], [4.408, 1.664, 21.366], [0.76, 0.389, 17.78], [9.664, 0.258, 21.852], [9.664, 9.322, 23.384], [2.597, 8.185, 18.994], [4.413, 9.637, 21.56], [7.913, 1.668, 21.37], [4.414, 8.17, 22.956], [1.069, 1.678, 19.308], [7.942, 1.22, 19.184], [0.91, 2.916, 22.956], [3.163, 6.014, 12.644], [6.157, 4.065, 23.379], [0.855, 7.161, 19.293], [9.82, 9.657, 17.092], [9.438, 4.336, 17.914], [7.915, 8.171, 22.957], [8.126, 3.04, 18.506], [6.161, 5.505, 21.855], [2.661, 5.506, 21.862], [4.457, 6.909, 19.2], [7.59, 6.404, 14.747], [0.913, 8.172, 22.961], [9.66, 1.626, 23.327], [3.954, 2.904, 17.29], [6.064, 5.777, 19.755], [9.567, 0.262, 15.313], [9.662, 5.508, 21.862], [7.916, 6.916, 21.374], [2.472, 6.941, 16.323], [1.056, 5.974, 17.748], [9.742, 0.704, 19.798], [7.913, 4.39, 21.569], [7.916, 9.639, 21.564], [3.832, 8.496, 16.633], [2.663, 6.877, 23.332], [2.147, 4.667, 16.035], [2.658, 1.623, 23.317], [0.912, 4.392, 21.574], [6.166, 6.875, 23.327], [0.628, 4.484, 14.838], [7.98, 10.416, 17.66], [4.408, 4.388, 21.564], [7.911, 2.919, 22.956], [9.66, 4.067, 23.388], [9.314, 2.06, 14.51], [9.647, 5.641, 19.661], [0.908, 6.919, 21.378], [5.272, 9.165, 12.931], [1.172, 2.703, 12.449], [4.838, 0.34, 11.64], [2.68, 2.969, 19.534], [8.453, 6.031, 17.243], [6.168, 0.633, 19.782], [10.39, 6.088, 12.112], [9.76, 8.286, 18.74], [7.318, 4.902, 13.438], [2.722, 0.778, 16.06], [5.893, 9.281, 16.772], [9.36, 4.506, 13.234], [7.835, 7.028, 19.177], [7.308, 3.21, 14.727], [5.183, 5.513, 12.574], [1.179, 8.581, 16.68], [6.145, 9.163, 14.695], [4.397, 1.761, 19.239], [8.133, 9.348, 14.058]]}, "run_times": ["melt and quench of 2 cells with the learned potential PET-MAD, 64 runs (163 atoms): 2,110 to 5,695 s each on 4 vCPUs (AMD EPYC, Intel Xeon).", "r²SCAN relaxation in VASP, 128 runs (163 atoms): 940 to 15,876 s each on 16 vCPUs (AMD EPYC, Intel Xeon).", "HSE06 single point in VASP, 4 runs (163 atoms): 1,570 to 2,206 s each on 16 vCPUs (AMD EPYC)."]}